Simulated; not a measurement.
{"formula": "HoCoO3", "space_group": "Pnma", "property": "relaxed structure and ground state", "method": {"name": "rev-vdW-DF2", "program": "VASP 6.6.1", "in_general": "The crystal is relaxed with density functional theory in VASP, a plane-wave PAW code, using rev-vdW-DF2, a nonlocal van der Waals functional, with spin. DFT starts from a learned potential's guess (PET-MAD or PET-OMat) where that lies near the starting structure, and from the starting structure too where the guess goes far. A few collinear magnetic orders are tried wherever a moment survives, and the relaxation keeps the starting symmetry unless such an order lowers it. All this is at 0 K, for perfectly ordered crystals, without zero-point energy, spin–orbit coupling or a Hubbard U. VASP gives the energies, forces and stresses, and our own optimiser moves the atoms and the cell, with the stress corrected for the finite cutoff.", "caveats": ["Holding 4f in the core can leave false steps in formation energy against La and Lu, which keep it in the valence. We haven't measured them in rev-vdW-DF2. A frozen 4f shell overstates the lanthanides' contraction. In our r²SCAN tests against measured cells, insulators' volumes were typically 2% too large with Pr or Nd and 1 to 2% too small with Dy to Tm, against 0.5% too large with Y, La or Lu.", "Our PAW files hold the 4f electrons of Ho in the core, as those of a trivalent ion, so its 4f moments and levels are left out unless a method treats that shell by name."]}, "notes": ["Ho is calculated as trivalent, with its 4f electrons held in the core, so their moment and levels are left out.", "Holding 4f in the core can leave false steps in formation energy against La and Lu, which keep it in the valence. We haven't measured them in rev-vdW-DF2. A frozen 4f shell overstates the lanthanides' contraction. In our r²SCAN tests against measured cells, insulators' volumes were typically 2% too large with Pr or Nd and 1 to 2% too small with Dy to Tm, against 0.5% too large with Y, La or Lu."], "structure": {"cell": {"a": 5.47, "b": 7.327, "c": 5.081}, "sites": [["Ho", "4c", 0.0776, 0.25, 0.4771], ["Co", "4a", 0, 0, 0], ["O", "4c", 0.4714, 0.25, 0.6036], ["O", "8d", 0.1971, 0.5507, 0.6887]], "relaxed_in": "rev-vdW-DF2", "starting_structure": "a measured one from the Crystallography Open Database", "before_relaxation": {"space_group": "Pnma", "cell": {"a": 5.416, "b": 7.375, "c": 5.144}, "sites": [["Ho", "4c", 0.068, 0.25, 0.482], ["Co", "4a", 0, 0, 0], ["O", "4c", 0.4747, 0.25, 0.5957], ["O", "8d", 0.1999, 0.5485, 0.6952]]}}, "values": {"volume_Å3_per_atom": 10.18, "density_g_per_cm3": 8.87, "formation_energy_eV_per_atom": -2.523, "band_gap_eV": 0.4, "least_direct_gap_eV": 0.4, "magnetic_order_without_4f_moments": "none"}, "measured": ["Measured at an unlisted temperature: a = 5.416 Å, b = 7.375 Å and c = 5.144 Å (Alonso et al., Journal of Materials Chemistry 16, 1555, 2006; COD 7221402). The relaxed volume is 0.9% smaller. In the measured cell, the relaxed fractional coordinates put every atom within 0.06 Å of its measured place."], "notes_on_the_results": {"notes": ["Relaxed HoCoO₃: space group Pnma, 20 atoms in the primitive cell, 10.18 Å³ per atom, 8.87 g/cm³", "Neighbours: Ho has 8 O at 2.21 to 2.54 Å [1 more O at 3.01 Å]. Co has 6 O (2 at 1.91 and 4 at 1.95 Å) [CoO₆ octahedron]. O1 has 2 Co at 1.91 Å (147° apart) and 2 Ho at 2.21 and 2.25 Å. O2 has 2 Co at 1.95 Å (146° apart) and 3 Ho (1 at 2.26, 1 at 2.41 and 1 at 2.54 Å). The shortest Ho–Co distance is 2.95 Å, Ho–Ho 3.58 Å and Co–Co 3.66 Å.", "Formation energy: −2.523 eV per atom, from hcp Ho (space group P6_3/mmc), ferromagnetic hcp Co (space group P6_3/mmc) and O₂ molecules.", "Magnetism: no moments. No lower state came from starting with parallel or opposed spins. Ho's 4f moment is left out, since its 4f electrons are held in the core.", "Band gap (rev-vdW-DF2): 0.40 eV, direct, at Γ."]}, "run_times": {"this_calculation": ["VASP, rev-vdW-DF2 single point, 11 runs: from 45 s (20 atoms, 54 k-points, light settings) to 2.5 h (40 atoms, 32 k-points, spin-polarised, light settings) on 32 vCPUs, summing to 5.1 h.", "The learned potential PET-OMat, finite-difference Hessian to precondition DFT's relaxation, 3 runs (20 atoms): 10 to 11 s each on 4 vCPUs (Intel Xeon), summing to 31 s.", "VASP, rev-vdW-DF2 relaxation, 3 runs (20 atoms): from 4.3 min (54 k-points, 4 steps) to 1.9 h (96 k-points, spin-polarised, 10 steps) on 32 vCPUs (Intel Xeon), summing to 2.3 h.", "VASP, rev-vdW-DF2 single point with band energies (20 atoms, 96 k-points, bands at 142 k-points): 6.7 min on 32 vCPUs (Intel Xeon).", "Together these used 242 vCPU-hours."]}}